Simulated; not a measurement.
{"formula": "Zn2P3Cl", "space_group": "C2/c", "property": "orbital make-up of the electronic states", "method": {"name": "r²SCAN, with Löwdin's projections of the states", "program": "our DFT code", "known_error": "In our tests on 61 crystals, our DFT code and VASP agreed within 0.05 eV on a centre and 1 point on a share nine times in ten, but another choice of orbitals often changes a share by 10 to 60% of itself, and typically moves a centre by 0.1 eV, or by 0.3 for an early metal's d and 0.7 for a metal's p."}, "notes": ["Our DFT code projects the states on free atoms' orbitals, made orthogonal by Löwdin's method, and our own script averages over energy, so counts and shares are approximate.", "A shell's centre is the mean energy of the middle 80% of its filled states, over all its element's atoms, and its marks are the means around their 10% and 90% points. Its count includes its share of the bonds, so a formally empty shell has one too.", "In our tests against measurement (in arXiv:1505.05245 and arXiv:2007.11150), r²SCAN put the d states of Zn and Cd 1.6 to 3.2 eV too high.", "Energies are from the valence-band top, and states are counted down to −17 eV. A shell may have gaps between its marks, so its centre is a mean and needn't be a level. Weight in a distant band can pull a mark far out, and the centre too.", "The shares of the highest filled and the lowest empty state are means over any states that are degenerate with them. Those within 0.3 eV can differ, since a flatter band nearby can outweigh that state.", "The remaining notes are on the crystal's structure and ground state.", "The gap in r²SCAN is typically 20 to 30% too narrow, by our tests."], "caution": "Some of these results are doubtful; see the notes after them.", "structure": {"cell": {"a": 7.458, "b": 8.679, "c": 7.268, "beta": 99.66}, "sites": [["Zn", "8f", 0.2352, 0.1457, 0.273], ["P", "4e", 0, 0.787, 0.25], ["P", "8f", 0.126, 0.0464, 0.9636], ["Cl", "4e", 0, 0.3424, 0.25]], "relaxed_in": "r²SCAN", "starting_structure": "a calculated one from the Alexandria database"}, "values": {"filled_shells": {"Zn 3d": {"electrons_per_atom": 10.0, "centre_eV": -6.67, "lower_mark_eV": -7.0, "upper_mark_eV": -6.0}, "P 3p": {"electrons_per_atom": 3.8, "centre_eV": -3.45, "lower_mark_eV": null, "upper_mark_eV": -0.8}, "Cl 3p": {"electrons_per_atom": 5.7, "centre_eV": -3.33, "lower_mark_eV": -5.7, "upper_mark_eV": -1.8}}, "shares_within_0.3_eV_of_the_valence_band_top_percent": {"P 3p": 85, "Zn 3d": 3, "Cl 3p": 1, "the rest": 10}, "shares_within_0.3_eV_of_the_conduction_band_bottom_percent": {"P 3p": 48, "Cl 3p": 2, "the rest": 49}, "shares_of_the_highest_filled_state_percent": {"P 3p": 88, "Zn 3d": 3, "the rest": 8}, "shares_of_the_lowest_empty_state_percent": {"P 3p": 40, "Cl 3p": 2, "the rest": 57}}, "ground_state": {"method": "r²SCAN", "program": "our DFT code", "energy_above_hull_meV_per_atom": 44, "magnetic_order": "none"}, "notes_on_the_results": {"notes": ["Part of P 3p lies far down, among the s bands, which pull its lower mark down to −8.5 eV, so that isn't given as a value.", "The rest of the states lies in shells that aren't named, such as most elements' outer s, or in no orbital, as between the atoms. At the conduction-band bottom it is so large that the named shells are a poor description. Most metals' empty p shells aren't projected on, so their neighbours' counts and shares take in part of that weight."]}, "run_times": {"this_property": ["Our DFT code, r²SCAN single point with density of states (12 atoms, 100 k-points, 800-point k-mesh for the density of states): 34 s on 16 vCPUs (Intel Xeon)."]}}